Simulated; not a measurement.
{"material": "monolayer h-BN on As(0001)", "family": "monolayer boron nitride on conductors", "design": {"channel": "h-BN", "contact": "As", "face": null}, "system": "monolayer h-BN on As(0001)", "channel": "h-BN", "contact": "As", "contact_structure": "arsenic type", "contact_face": "(0001)", "method": "One unstrained sheet on a slab of the contact, relaxed in r²SCAN+rVV10 by our DFT code, with 0.1 eV of Gaussian smearing, from a structure that the learned potential PET-MAD had chosen and relaxed. The free sheet's HSE06 band edges, with spin–orbit shifts from r²SCAN in VASP, are placed by the electrostatic potential at the sheet's innermost atoms. The values are the cells' weighted mean.", "check_against_measurements": {"summary": "Against published spectra on nine clean conductors (graphite, and faces of Cu, Ni, Pt, Ir, Rh and Ru, such as those of Fernandez et al.), the hole barriers were all too low, by 0.49 eV on average. The change from one contact to another was 0.40 eV off (root mean square), against 0.93 for predicting no change, or 0.39 against 0.52 without Ni. Rh counts at the upper of its two bands, and Ru at an upper band that was read by eye from a figure of Brugger et al. (2008). With the value that they state, the change is 1.14 eV off, against 1.44. A tenth measured contact gave no result. The other properties, the metallic compounds and the layered conductors but graphite weren't compared. These figures are from single relaxations, with no second start close to the contact.", "properties": {"hole barrier": {"bar": "missed, with an error in a change of 1.14 eV if Ru counts at its source's own value, against a bar of 0.40 and 1.44 for predicting no change, though the least resolved change rests on the 0.40 eV that its upper band gives", "least_change_taken_as_resolved": "0.4 eV"}}}, "known_limit": "A grown sheet's large moiré, with its tightly and loosely bound regions, isn't represented. Free h-BN's calculated conduction edge lies at Γ and near the vacuum level, so it is probably a diffuse state outside the sheet, which a contact would move. It was shifted rigidly all the same. The barrier to the sheet's own band at K is about 0.5 eV higher. The relaxation finds one minimum, from a learned potential's choice, though the sheet may have both a close one and a distant one.", "limits": "This is an ideal, clean and static contact to an undoped sheet, unlike a metal that is evaporated straight onto one. The free sheet's edges are moved rigidly, which leaves out the contact's screening of the gap and the mixing of their states. Barriers read from transistors can be far lower. Only pure Fe, Co and Ni have spin, and no charge density wave is looked for. The sheet can shift one thin slab's work function by up to about 0.3 eV.", "definitions": "The electron barrier is the sheet's conduction edge less the Fermi level, and the hole barrier the Fermi level less its valence edge. The spacing is between the two facing planes of atoms. The work of separation parts the two without letting either relax.", "free_sheet": {"structure": "honeycomb", "lattice_A": [2.499, 2.499], "ionisation_energy_eV": 6.576, "electron_affinity_eV": 0.955}, "values": {"electron_barrier_eV": 3.207, "hole_barrier_eV": 2.413, "work_function_of_slab_underside_eV": 4.381, "vacuum_level_change_on_adding_sheet_eV": -0.172, "rigid_work_of_separation_J_per_m2": 0.238, "spacing_between_outer_planes_A": 3.619}, "cells": [{"contact_thickness": "6 planes", "contact_strains": [-0.0026, -0.0026], "area_A2": 48.69, "weight": 0.5, "values": {"electron_barrier_eV": 3.129, "hole_barrier_eV": 2.492, "work_function_of_slab_underside_eV": 4.372, "vacuum_level_change_on_adding_sheet_eV": -0.233, "rigid_work_of_separation_J_per_m2": 0.246, "spacing_between_outer_planes_A": 3.491}, "largest_force_eV_per_A": 0.004, "structure_from_learned_potential": {"cell_A": [[7.498, 0.0, 0.0], [-3.749, 6.494, 0.0], [0.0, 0.0, 27.189]], "symbols": ["B", "N", "B", "N", "B", "N", "B", "N", "B", "N", "B", "N", "B", "N", "B", "N", "B", "N", "As", "As", "As", "As", "As", "As", "As", "As", "As", "As", "As", "As", "As", "As", "As", "As", "As", "As", "As", "As", "As", "As", "As", "As"], "positions_A": [[-0.018, 0.783, 20.162], [-0.018, 2.226, 20.159], [-1.268, 2.947, 20.162], [-1.268, 4.391, 20.163], [-2.517, 5.112, 20.151], [-2.518, 6.555, 20.165], [2.481, 0.782, 20.173], [2.481, 2.226, 20.166], [1.231, 2.947, 20.161], [1.231, 4.391, 20.161], [-0.018, 5.112, 20.171], [-0.018, 6.555, 20.189], [4.98, 0.782, 20.172], [4.98, 2.226, 20.165], [3.731, 2.947, 20.152], [3.731, 4.39, 20.133], [2.48, 5.112, 20.149], [2.481, 6.555, 20.163], [3.743, -0.017, 16.636], [1.872, 3.234, 16.636], [-0.007, -0.02, 16.637], [-1.884, 3.234, 16.634], [3.744, 4.314, 15.326], [5.618, 1.066, 15.33], [-0.005, 4.313, 15.329], [1.868, 1.067, 15.331], [1.875, 5.411, 12.648], [3.749, 2.165, 12.648], [-1.875, 5.411, 12.648], [0.0, 2.165, 12.648], [-1.875, 3.247, 11.345], [-3.749, 6.494, 11.345], [1.875, 3.247, 11.345], [0.0, 6.494, 11.345], [3.749, 4.329, 8.314], [5.624, 1.082, 8.314], [0.0, 4.329, 8.314], [1.875, 1.082, 8.314], [0.0, 2.165, 7.0], [-1.875, 5.411, 7.0], [3.749, 2.165, 7.0], [1.875, 5.411, 7.0]]}, "structure_after_dft": {"cell_A": [[7.498, 0.0, 0.0], [-3.749, 6.494, 0.0], [0.0, 0.0, 27.189]], "symbols": ["B", "N", "B", "N", "B", "N", "B", "N", "B", "N", "B", "N", "B", "N", "B", "N", "B", "N", "As", "As", "As", "As", "As", "As", "As", "As", "As", "As", "As", "As", "As", "As", "As", "As", "As", "As", "As", "As", "As", "As", "As", "As"], "positions_A": [[-0.01, 0.786, 19.832], [-0.01, 2.23, 19.823], [-1.26, 2.952, 19.831], [-1.26, 4.395, 19.843], [-2.51, 5.116, 19.835], [-2.509, 6.559, 19.846], [2.49, 0.786, 19.862], [2.489, 2.229, 19.848], [1.24, 2.952, 19.831], [1.239, 4.395, 19.843], [-0.01, 5.117, 19.859], [-0.01, 6.559, 19.89], [4.988, 0.786, 19.862], [4.988, 2.229, 19.848], [3.739, 2.951, 19.837], [3.739, 4.394, 19.821], [2.489, 5.116, 19.834], [2.488, 6.559, 19.845], [3.749, -0.001, 16.35], [1.873, 3.247, 16.353], [-0.0, 0.0, 16.354], [-1.874, 3.247, 16.353], [3.749, 4.329, 15.058], [5.625, 1.083, 15.056], [-0.0, 4.328, 15.055], [1.873, 1.083, 15.057], [1.875, 5.411, 12.761], [3.749, 2.165, 12.761], [-1.875, 5.411, 12.761], [0.0, 2.165, 12.761], [-1.875, 3.247, 11.481], [-3.749, 6.494, 11.481], [1.875, 3.247, 11.481], [0.0, 6.494, 11.481], [3.749, 4.329, 9.179], [5.624, 1.082, 9.179], [0.0, 4.329, 9.179], [1.875, 1.082, 9.179], [0.0, 2.165, 7.883], [-1.875, 5.411, 7.883], [3.749, 2.165, 7.883], [1.875, 5.411, 7.883]]}}, {"contact_thickness": "8 planes", "contact_strains": [-0.0026, -0.0026], "area_A2": 48.69, "weight": 0.5, "values": {"electron_barrier_eV": 3.286, "hole_barrier_eV": 2.335, "work_function_of_slab_underside_eV": 4.39, "vacuum_level_change_on_adding_sheet_eV": -0.11, "rigid_work_of_separation_J_per_m2": 0.23, "spacing_between_outer_planes_A": 3.747}, "largest_force_eV_per_A": 0.034, "structure_from_learned_potential": {"cell_A": [[7.498, 0.0, 0.0], [-3.749, 6.494, 0.0], [0.0, 0.0, 31.466]], "symbols": ["B", "N", "B", "N", "B", "N", "B", "N", "B", "N", "B", "N", "B", "N", "B", "N", "B", "N", "As", "As", "As", "As", "As", "As", "As", "As", "As", "As", "As", "As", "As", "As", "As", "As", "As", "As", "As", "As", "As", "As", "As", "As", "As", "As", "As", "As", "As", "As", "As", "As"], "positions_A": [[0.623, 6.19, 24.44], [0.624, 7.634, 24.444], [-0.626, 8.356, 24.432], [-0.626, 9.798, 24.444], [-1.876, 10.52, 24.44], [-1.876, 11.963, 24.434], [3.123, 6.19, 24.44], [3.122, 7.634, 24.442], [1.873, 8.356, 24.449], [1.873, 9.798, 24.466], [0.624, 10.52, 24.45], [0.623, 11.962, 24.444], [5.622, 6.19, 24.434], [5.622, 7.634, 24.417], [4.372, 8.355, 24.432], [4.372, 9.798, 24.443], [3.122, 10.52, 24.45], [3.123, 11.963, 24.445], [3.746, -0.012, 20.911], [1.875, 3.228, 20.916], [0.003, -0.012, 20.912], [-1.874, 3.229, 20.912], [3.75, 4.313, 19.607], [5.625, 1.066, 19.602], [0.002, 4.314, 19.607], [1.874, 1.069, 19.603], [1.875, 5.411, 16.824], [3.749, 2.165, 16.824], [-1.875, 5.411, 16.824], [0.0, 2.165, 16.824], [-1.875, 3.247, 15.517], [-3.749, 6.494, 15.517], [1.875, 3.247, 15.517], [0.0, 6.494, 15.517], [3.749, 4.329, 12.631], [5.624, 1.082, 12.631], [0.0, 4.329, 12.631], [1.875, 1.082, 12.631], [0.0, 2.165, 11.323], [-1.875, 5.411, 11.323], [3.749, 2.165, 11.323], [1.875, 5.411, 11.323], [-1.875, 3.247, 8.312], [-3.749, 6.494, 8.312], [1.875, 3.247, 8.312], [0.0, 6.494, 8.312], [1.875, 1.082, 7.0], [0.0, 4.329, 7.0], [5.624, 1.082, 7.0], [3.749, 4.329, 7.0]]}, "structure_after_dft": {"cell_A": [[7.498, 0.0, 0.0], [-3.749, 6.494, 0.0], [0.0, 0.0, 31.466]], "symbols": ["B", "N", "B", "N", "B", "N", "B", "N", "B", "N", "B", "N", "B", "N", "B", "N", "B", "N", "As", "As", "As", "As", "As", "As", "As", "As", "As", "As", "As", "As", "As", "As", "As", "As", "As", "As", "As", "As", "As", "As", "As", "As", "As", "As", "As", "As", "As", "As", "As", "As"], "positions_A": [[0.625, 6.193, 24.289], [0.625, 7.636, 24.296], [-0.624, 8.358, 24.29], [-0.624, 9.8, 24.298], [-1.874, 10.522, 24.289], [-1.874, 11.965, 24.286], [3.125, 6.193, 24.289], [3.124, 7.636, 24.296], [1.875, 8.358, 24.305], [1.875, 9.801, 24.324], [0.626, 10.522, 24.307], [0.625, 11.965, 24.299], [5.624, 6.193, 24.292], [5.624, 7.636, 24.281], [4.374, 8.358, 24.29], [4.374, 9.8, 24.298], [3.124, 10.522, 24.307], [3.124, 11.965, 24.299], [3.75, -0.0, 20.551], [1.874, 3.247, 20.55], [-0.001, -0.0, 20.551], [-1.874, 3.246, 20.546], [3.748, 4.329, 19.246], [5.624, 1.08, 19.245], [0.001, 4.329, 19.245], [1.874, 1.082, 19.248], [1.875, 5.411, 16.681], [3.749, 2.165, 16.681], [-1.875, 5.411, 16.681], [0.0, 2.165, 16.681], [-1.875, 3.247, 15.39], [-3.749, 6.494, 15.39], [1.875, 3.247, 15.39], [0.0, 6.494, 15.39], [3.749, 4.329, 12.756], [5.624, 1.082, 12.756], [0.0, 4.329, 12.756], [1.875, 1.082, 12.756], [0.0, 2.165, 11.468], [-1.875, 5.411, 11.468], [3.749, 2.165, 11.468], [1.875, 5.411, 11.468], [-1.875, 3.247, 8.996], [-3.749, 6.494, 8.996], [1.875, 3.247, 8.996], [0.0, 6.494, 8.996], [1.875, 1.082, 7.698], [0.0, 4.329, 7.698], [5.624, 1.082, 7.698], [3.749, 4.329, 7.698]]}}], "run_times": ["starting structure from the learned potential PET-MAD, 2 runs (42 to 50 atoms): 35 to 38 s each on 16 vCPUs (AMD EPYC).", "r²SCAN+rVV10 relaxation in our DFT code, 2 runs (42 to 50 atoms): 297 to 479 s each on 16 vCPUs (AMD EPYC, Intel Xeon).", "r²SCAN+rVV10 single point in our DFT code, 2 runs (42 to 50 atoms): 108 to 140 s each on 16 vCPUs (AMD EPYC, Intel Xeon).", "r²SCAN+rVV10 single points on the whole and its two parts in our DFT code, 2 runs (42 to 50 atoms): 59 to 60 s each on 16 vCPUs (AMD EPYC)."]}